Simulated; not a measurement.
{"material": "amorphous Al₀.₉Hf₀.₁O₁.₅₅ on GaN", "family": "amorphous insulators on GaN and silicon carbide", "design": {"channel": "GaN", "host": "Al", "guest": "Hf", "share": 0.1, "nitrogen": 0}, "what": "one periodic stack of amorphous Al₀.₉Hf₀.₁O₁.₅₅ and GaN(0001), with two interfaces", "formula": "Al44Ga120Hf5H18N120O85", "method": "Quenched from the melt with the learned potential PET-MAD, and partly relaxed in r²SCAN with the channel's inner planes held. The barriers use this stack's line-up, HSE06 edges for the channel, and dielectric-dependent PBE0 edges for the vibrating glass. The channel is two mirrored halves, whose backs are capped with hydrogen and face each other across a gap.", "check_against_measurements": {"summary": "Barriers for holes were compared with 18 photoemission values from three groups, mostly of simple oxides on GaN. A change of insulator within one group's values was 0.63 eV off, against 1.03 eV for predicting no change, but among the metal oxides alone it was hardly better than predicting no change. Barriers for electrons failed the same check (1.6 eV off, no better than no change), and oxynitrides, the interface's own dipole and the other properties are unchecked.", "properties": {"barrier for holes": {"bar": "missed, with an error in a change of 0.63 eV, where 0.5 was allowed and predicting no change gives 1.03", "least_change_taken_as_resolved": "0.65 eV"}}, "failed": {"barrier for electrons": "an error in a change of 1.63 eV, against a bar of 0.50 and 1.60 for predicting no change"}}, "known_limit": "Against 12 measured cases on GaN and SiC, ten of this method's conduction edges were within about 0.8 eV, as often high as low. MgO's was about 3 eV too low, and that of an oxide of Al and Ti 1.5 eV too high. So a change in the barrier for electrons between insulators was no better than predicting none.", "caveats": ["By our own rule, a cell is partly crystallised if its cations' strongest Bragg peak is over half a perfect crystal's. Glassy ones have 0.15 to 0.4 of it, and some lie between.", "The hybrid's gaps of these glasses can miss those of real films by about 2 eV either way. Silica's is 9.9 eV against a measured 8.9 (Afanas'ev and Stesmans, 2000), and MgO's barriers on GaN are 2.3 eV for holes and 0.1 for electrons, against a measured 1.2 and 2.8 (Supardan and colleagues, 2019)."], "against_photoemission": "This very pair wasn't compared. In the check's Al₂O₃ on GaN, the insulator's conduction edge over the channel's valence edge is 0.13 eV above the median of 3 series of measurements (whose values span 0.8 eV), and the barrier for holes is within 0.1 eV of the median of 2 series of measurements (whose values span 0.8 eV). This design may miss by another amount.", "quench_ps": 13.8, "partly_crystallised": false, "strongest_bragg_peak_of_the_cations": 0.263, "barriers_ev": {"electrons": 2.127, "holes": 1.823}, "r2scan_gap_at_one_k_point_ev": 1.746, "largest_force_left_ev_angstrom": 0.071, "structure_from_learned_potential": {"lattice_angstrom": [[9.567, 5.524, 0.0], [-9.567, 5.524, 0.0], [0.0, 0.0, 45.556]], "sites_fractional": [["Ga", 0.0006, 0.4998, 0.6158], ["Ga", 0.1715, 0.8334, 0.6176], ["Ga", 0.0043, 0.0065, 0.6181], ["Ga", 0.1716, 0.3343, 0.6154], ["Ga", 0.3337, 0.6616, 0.6134], ["Ga", 0.3333, 0.164, 0.6158], ["Ga", 0.5038, 0.4994, 0.6117], ["Ga", 0.6737, 0.8315, 0.6154], ["Ga", 0.4988, 0.0007, 0.6144], ["Ga", 0.6703, 0.3304, 0.6149], ["Ga", 0.8316, 0.6599, 0.618], ["Ga", 0.8287, 0.1625, 0.6147], ["N", 0.1668, 0.6669, 0.6016], ["N", 0.3306, 0.9969, 0.6009], ["N", 0.1681, 0.1665, 0.6015], ["N", 0.3352, 0.4978, 0.5994], ["N", 0.5039, 0.8325, 0.6033], ["N", 0.5022, 0.3292, 0.602], ["N", 0.673, 0.6674, 0.6006], ["N", 0.8368, 0.9997, 0.6015], ["N", 0.6658, 0.164, 0.6], ["N", 0.8354, 0.4991, 0.6014], ["N", 0.001, 0.8334, 0.6058], ["N", 0.0002, 0.3316, 0.6034], ["Ga", 0.1662, 0.6672, 0.5588], ["Ga", 0.3323, 0.9993, 0.5586], ["Ga", 0.1665, 0.1662, 0.559], ["Ga", 0.333, 0.4993, 0.5576], ["Ga", 0.5011, 0.8335, 0.5592], ["Ga", 0.5, 0.3317, 0.5587], ["Ga", 0.6685, 0.6675, 0.5583], ["Ga", 0.8343, 0.9999, 0.5589], ["Ga", 0.6666, 0.1665, 0.558], ["Ga", 0.8336, 0.5004, 0.5589], ["Ga", 0.0001, 0.8335, 0.5605], ["Ga", 0.0002, 0.3333, 0.5593], ["N", 0.0, 0.5, 0.5448], ["N", 0.1667, 0.8333, 0.5448], ["N", 0.0, 0.0, 0.5448], ["N", 0.1667, 0.3333, 0.5448], ["N", 0.3333, 0.6667, 0.5448], ["N", 0.3333, 0.1667, 0.5448], ["N", 0.5, 0.5, 0.5448], ["N", 0.6667, 0.8333, 0.5448], ["N", 0.5, 0.0, 0.5448], ["N", 0.6667, 0.3333, 0.5448], ["N", 0.8333, 0.6667, 0.5448], ["N", 0.8333, 0.1667, 0.5448], ["Ga", 0.0, 0.5, 0.5019], ["Ga", 0.1667, 0.8333, 0.5019], ["Ga", 0.0, 0.0, 0.5019], ["Ga", 0.1667, 0.3333, 0.5019], ["Ga", 0.3333, 0.6667, 0.5019], ["Ga", 0.3333, 0.1667, 0.5019], ["Ga", 0.5, 0.5, 0.5019], ["Ga", 0.6667, 0.8333, 0.5019], ["Ga", 0.5, 0.0, 0.5019], ["Ga", 0.6667, 0.3333, 0.5019], ["Ga", 0.8333, 0.6667, 0.5019], ["Ga", 0.8333, 0.1667, 0.5019], ["N", 0.1667, 0.6667, 0.4878], ["N", 0.3333, 1.0, 0.4878], ["N", 0.1667, 0.1667, 0.4878], ["N", 0.3333, 0.5, 0.4878], ["N", 0.5, 0.8333, 0.4878], ["N", 0.5, 0.3333, 0.4878], ["N", 0.6667, 0.6667, 0.4878], ["N", 0.8333, 1.0, 0.4878], ["N", 0.6667, 0.1667, 0.4878], ["N", 0.8333, 0.5, 0.4878], ["N", 0.0, 0.8333, 0.4878], ["N", 1.0, 0.3333, 0.4878], ["Ga", 0.1667, 0.6667, 0.4449], ["Ga", 0.3333, 1.0, 0.4449], ["Ga", 0.1667, 0.1667, 0.4449], ["Ga", 0.3333, 0.5, 0.4449], ["Ga", 0.5, 0.8333, 0.4449], ["Ga", 0.5, 0.3333, 0.4449], ["Ga", 0.6667, 0.6667, 0.4449], ["Ga", 0.8333, 1.0, 0.4449], ["Ga", 0.6667, 0.1667, 0.4449], ["Ga", 0.8333, 0.5, 0.4449], ["Ga", 0.0, 0.8333, 0.4449], ["Ga", 1.0, 0.3333, 0.4449], ["N", 0.0, 0.5, 0.4308], ["N", 0.1667, 0.8333, 0.4308], ["N", 0.0, 0.0, 0.4308], ["N", 0.1667, 0.3333, 0.4308], ["N", 0.3333, 0.6667, 0.4308], ["N", 0.3333, 0.1667, 0.4308], ["N", 0.5, 0.5, 0.4308], ["N", 0.6667, 0.8333, 0.4308], ["N", 0.5, 0.0, 0.4308], ["N", 0.6667, 0.3333, 0.4308], ["N", 0.8333, 0.6667, 0.4308], ["N", 0.8333, 0.1667, 0.4308], ["Ga", 0.0, 0.5, 0.3878], ["Ga", 0.1667, 0.8333, 0.3878], ["Ga", 0.0, 0.0, 0.3878], ["Ga", 0.1667, 0.3333, 0.3878], ["Ga", 0.3333, 0.6667, 0.3878], ["Ga", 0.3333, 0.1667, 0.3878], ["Ga", 0.5, 0.5, 0.3878], ["Ga", 0.6667, 0.8333, 0.3878], ["Ga", 0.5, 0.0, 0.3878], ["Ga", 0.6667, 0.3333, 0.3878], ["Ga", 0.8333, 0.6667, 0.3878], ["Ga", 0.8333, 0.1667, 0.3878], ["N", 0.1667, 0.6667, 0.3738], ["N", 0.3333, 1.0, 0.3738], ["N", 0.1667, 0.1667, 0.3738], ["N", 0.3333, 0.5, 0.3738], ["N", 0.5, 0.8333, 0.3738], ["N", 0.5, 0.3333, 0.3738], ["N", 0.6667, 0.6667, 0.3738], ["N", 0.8333, 1.0, 0.3738], ["N", 0.6667, 0.1667, 0.3738], ["N", 0.8333, 0.5, 0.3738], ["N", 0.0, 0.8333, 0.3738], ["N", 1.0, 0.3333, 0.3738], ["H", 0.3333, 1.0, 0.3514], ["H", 0.1667, 0.1667, 0.3514], ["H", 0.3333, 0.5, 0.3514], ["H", 0.5, 0.8333, 0.3514], ["H", 0.6667, 0.6667, 0.3514], ["H", 0.6667, 0.1667, 0.3514], ["H", 0.8333, 0.5, 0.3514], ["H", 0.0, 0.8333, 0.3514], ["H", 1.0, 0.3333, 0.3514], ["Ga", 0.9919, 0.5022, 0.0006], ["Ga", 0.1732, 0.8388, 0.9981], ["Ga", 0.0016, 0.0007, 0.9999], ["Ga", 0.1641, 0.3415, 0.9983], ["Ga", 0.3362, 0.6743, 0.9998], ["Ga", 0.3328, 0.1681, 0.002], ["Ga", 0.4967, 0.5028, 0.0014], ["Ga", 0.6723, 0.8373, 0.9973], ["Ga", 0.5122, 0.0049, 0.9996], ["Ga", 0.6642, 0.338, 0.0003], ["Ga", 0.8325, 0.6692, 0.0001], ["Ga", 0.8351, 0.1658, 0.0023], ["N", 0.1649, 0.669, 0.0125], ["N", 0.3404, 0.0031, 0.0138], ["N", 0.1655, 0.1733, 0.0129], ["N", 0.3298, 0.504, 0.0141], ["N", 0.5058, 0.8355, 0.0141], ["N", 0.4972, 0.3355, 0.0149], ["N", 0.6645, 0.6691, 0.0136], ["N", 0.836, 0.9992, 0.0149], ["N", 0.6709, 0.1747, 0.0141], ["N", 0.8281, 0.5026, 0.0153], ["N", 0.0047, 0.8347, 0.0138], ["N", 0.9998, 0.3383, 0.0143], ["Ga", 0.1665, 0.6673, 0.0563], ["Ga", 0.3343, 0.9997, 0.0568], ["Ga", 0.1658, 0.1678, 0.0565], ["Ga", 0.3324, 0.5003, 0.0569], ["Ga", 0.5015, 0.8334, 0.0566], ["Ga", 0.5001, 0.3338, 0.0574], ["Ga", 0.6667, 0.6678, 0.0566], ["Ga", 0.8333, 0.9988, 0.0572], ["Ga", 0.6669, 0.1678, 0.0571], ["Ga", 0.8325, 0.5004, 0.0574], ["Ga", 0.001, 0.8332, 0.0566], ["Ga", 0.0006, 0.3343, 0.057], ["N", 0.0, 0.5, 0.0711], ["N", 0.1667, 0.8333, 0.0711], ["N", 0.0, 0.0, 0.0711], ["N", 0.1667, 0.3333, 0.0711], ["N", 0.3333, 0.6667, 0.0711], ["N", 0.3333, 0.1667, 0.0711], ["N", 0.5, 0.5, 0.0711], ["N", 0.6667, 0.8333, 0.0711], ["N", 0.5, 0.0, 0.0711], ["N", 0.6667, 0.3333, 0.0711], ["N", 0.8333, 0.6667, 0.0711], ["N", 0.8333, 0.1667, 0.0711], ["Ga", 0.0, 0.5, 0.114], ["Ga", 0.1667, 0.8333, 0.114], ["Ga", 0.0, 0.0, 0.114], ["Ga", 0.1667, 0.3333, 0.114], ["Ga", 0.3333, 0.6667, 0.114], ["Ga", 0.3333, 0.1667, 0.114], ["Ga", 0.5, 0.5, 0.114], ["Ga", 0.6667, 0.8333, 0.114], ["Ga", 0.5, 0.0, 0.114], ["Ga", 0.6667, 0.3333, 0.114], ["Ga", 0.8333, 0.6667, 0.114], ["Ga", 0.8333, 0.1667, 0.114], ["N", 0.1667, 0.6667, 0.1281], ["N", 0.3333, 1.0, 0.1281], ["N", 0.1667, 0.1667, 0.1281], ["N", 0.3333, 0.5, 0.1281], ["N", 0.5, 0.8333, 0.1281], ["N", 0.5, 0.3333, 0.1281], ["N", 0.6667, 0.6667, 0.1281], ["N", 0.8333, 1.0, 0.1281], ["N", 0.6667, 0.1667, 0.1281], ["N", 0.8333, 0.5, 0.1281], ["N", 0.0, 0.8333, 0.1281], ["N", 1.0, 0.3333, 0.1281], ["Ga", 0.1667, 0.6667, 0.171], ["Ga", 0.3333, 1.0, 0.171], ["Ga", 0.1667, 0.1667, 0.171], ["Ga", 0.3333, 0.5, 0.171], ["Ga", 0.5, 0.8333, 0.171], ["Ga", 0.5, 0.3333, 0.171], ["Ga", 0.6667, 0.6667, 0.171], ["Ga", 0.8333, 1.0, 0.171], ["Ga", 0.6667, 0.1667, 0.171], ["Ga", 0.8333, 0.5, 0.171], ["Ga", 0.0, 0.8333, 0.171], ["Ga", 1.0, 0.3333, 0.171], ["N", 0.0, 0.5, 0.1851], ["N", 0.1667, 0.8333, 0.1851], ["N", 0.0, 0.0, 0.1851], ["N", 0.1667, 0.3333, 0.1851], ["N", 0.3333, 0.6667, 0.1851], ["N", 0.3333, 0.1667, 0.1851], ["N", 0.5, 0.5, 0.1851], ["N", 0.6667, 0.8333, 0.1851], ["N", 0.5, 0.0, 0.1851], ["N", 0.6667, 0.3333, 0.1851], ["N", 0.8333, 0.6667, 0.1851], ["N", 0.8333, 0.1667, 0.1851], ["Ga", 0.0, 0.5, 0.228], ["Ga", 0.1667, 0.8333, 0.228], ["Ga", 0.0, 0.0, 0.228], ["Ga", 0.1667, 0.3333, 0.228], ["Ga", 0.3333, 0.6667, 0.228], ["Ga", 0.3333, 0.1667, 0.228], ["Ga", 0.5, 0.5, 0.228], ["Ga", 0.6667, 0.8333, 0.228], ["Ga", 0.5, 0.0, 0.228], ["Ga", 0.6667, 0.3333, 0.228], ["Ga", 0.8333, 0.6667, 0.228], ["Ga", 0.8333, 0.1667, 0.228], ["N", 0.1667, 0.6667, 0.2421], ["N", 0.3333, 1.0, 0.2421], ["N", 0.1667, 0.1667, 0.2421], ["N", 0.3333, 0.5, 0.2421], ["N", 0.5, 0.8333, 0.2421], ["N", 0.5, 0.3333, 0.2421], ["N", 0.6667, 0.6667, 0.2421], ["N", 0.8333, 1.0, 0.2421], ["N", 0.6667, 0.1667, 0.2421], ["N", 0.8333, 0.5, 0.2421], ["N", 0.0, 0.8333, 0.2421], ["N", 1.0, 0.3333, 0.2421], ["H", 0.3333, 1.0, 0.2645], ["H", 0.1667, 0.1667, 0.2645], ["H", 0.3333, 0.5, 0.2645], ["H", 0.5, 0.8333, 0.2645], ["H", 0.6667, 0.6667, 0.2645], ["H", 0.6667, 0.1667, 0.2645], ["H", 0.8333, 0.5, 0.2645], ["H", 0.0, 0.8333, 0.2645], ["H", 1.0, 0.3333, 0.2645], ["Hf", 0.3982, 0.8862, 0.9329], ["Al", 0.4034, 0.9911, 0.7435], ["O", 0.104, 0.6105, 0.7652], ["Hf", 0.1876, 0.1948, 0.6853], ["O", 0.2863, 0.0772, 0.7571], ["O", 0.7246, 0.8281, 0.656], ["Al", 0.652, 0.2958, 0.742], ["Al", 0.4957, 0.027, 0.8143], ["O", 0.9552, 0.9614, 0.7516], ["O", 0.447, 0.4687, 0.9613], ["O", 0.6078, 0.6925, 0.8771], ["O", 0.5849, 0.1206, 0.7536], ["O", 0.2244, 0.6474, 0.7074], ["O", 0.9276, 0.5728, 0.7084], ["Al", 0.4952, 0.1179, 0.8764], ["O", 0.8576, 0.1544, 0.9628], ["Al", 0.315, 0.0028, 0.677], ["Al", 0.0131, 0.373, 0.8407], ["O", 0.5663, 0.8804, 0.9126], ["O", 0.0045, 0.297, 0.8975], ["O", 0.1713, 0.6906, 0.8261], ["Al", 0.7452, 0.5157, 0.7868], ["Al", 0.4113, 0.7052, 0.72], ["O", 0.6654, 0.8403, 0.7703], ["O", 0.399, 0.5662, 0.9095], ["O", 0.0635, 0.1955, 0.7152], ["O", 0.3461, 0.6652, 0.7905], ["O", 0.3927, 0.3259, 0.9113], ["O", 0.9251, 0.7796, 0.9128], ["O", 0.1532, 0.211, 0.8672], ["O", 0.7795, 0.0222, 0.7069], ["O", 0.2256, 0.8817, 0.9575], ["O", 0.4848, 0.8663, 0.74], ["O", 0.2132, 0.3474, 0.6548], ["Al", 0.8676, 0.8547, 0.9386], ["O", 0.4331, 0.056, 0.9111], ["Al", 0.9891, 0.9619, 0.8249], ["O", 0.2913, 0.6123, 0.6523], ["O", 0.9117, 0.5842, 0.806], ["O", 0.8328, 0.1184, 0.7639], ["Al", 0.9562, 0.4808, 0.7837], ["O", 0.5559, 0.3805, 0.7457], ["Al", 0.7933, 0.5081, 0.9416], ["O", 0.0024, 0.528, 0.657], ["Al", 0.2795, 0.7923, 0.8601], ["O", 0.7273, 0.8637, 0.9579], ["O", 0.7981, 0.4183, 0.7639], ["Hf", 0.9483, 0.3232, 0.9381], ["Al", 0.0986, 0.6819, 0.7297], ["O", 0.4366, 0.97, 0.851], ["O", 0.3623, 0.3871, 0.6999], ["O", 0.6364, 0.3629, 0.96], ["O", 0.4866, 0.6661, 0.6903], ["O", 0.2069, 0.8252, 0.6594], ["Al", 0.4683, 0.7317, 0.8898], ["O", 0.1068, 0.7916, 0.8653], ["O", 0.5051, 0.4507, 0.8583], ["Al", 0.5052, 0.6843, 0.7773], ["Al", 0.361, 0.5063, 0.6706], ["Al", 0.5121, 0.5051, 0.8955], ["O", 0.3884, 0.7052, 0.8536], ["O", 0.3669, 0.9192, 0.7877], ["Al", 0.1761, 0.6536, 0.6701], ["O", 0.1561, 0.3871, 0.9569], ["O", 0.393, 0.1856, 0.8618], ["Al", 0.9668, 0.116, 0.8831], ["Al", 0.4749, 0.3136, 0.8313], ["O", 0.4489, 0.5907, 0.7444], ["Al", 0.2962, 0.1056, 0.7949], ["Al", 0.8192, 0.8273, 0.7734], ["Al", 0.8289, 0.6384, 0.7282], ["O", 0.9297, 0.4721, 0.9617], ["O", 0.3137, 0.2688, 0.8108], ["Al", 0.1312, 0.9493, 0.7377], ["O", 0.7257, 0.3157, 0.7065], ["Al", 0.501, 0.4789, 0.7258], ["O", 0.7764, 0.1106, 0.6539], ["Al", 0.8272, 0.2734, 0.8838], ["Al", 0.7527, 0.4601, 0.8833], ["Al", 0.0366, 0.8778, 0.8862], ["Al", 0.3474, 0.5899, 0.8251], ["Al", 0.1697, 0.2513, 0.8292], ["O", 0.3104, 0.7633, 0.8975], ["O", 0.0005, 0.0542, 0.6582], ["O", 0.9949, 0.7699, 0.7384], ["O", 0.5106, 0.5274, 0.6511], ["Al", 0.833, 0.4785, 0.6758], ["O", 0.9547, 0.4694, 0.8584], ["O", 0.8722, 0.0049, 0.9139], ["O", 0.0263, 0.9761, 0.96], ["O", 0.1819, 0.0172, 0.7011], ["Al", 0.6519, 0.6556, 0.6726], ["O", 0.3306, 0.1696, 0.9605], ["Al", 0.9154, 0.0841, 0.7345], ["O", 0.7573, 0.1677, 0.9153], ["O", 0.4515, 0.0583, 0.7046], ["Hf", 0.669, 0.6404, 0.8411], ["O", 0.56, 0.9946, 0.9613], ["O", 0.8529, 0.4346, 0.9109], ["O", 0.7562, 0.649, 0.7635], ["O", 0.9641, 0.9585, 0.863], ["O", 0.8319, 0.8149, 0.8123], ["O", 0.3051, 0.135, 0.6554], ["O", 0.473, 0.1719, 0.8092], ["O", 0.789, 0.6087, 0.6579], ["Al", 0.4699, 0.3303, 0.9457], ["Hf", 0.6432, 0.1435, 0.6813], ["Al", 0.6434, 0.9945, 0.763], ["O", 0.5158, 0.6176, 0.812], ["Al", 0.7215, 0.0066, 0.9344], ["O", 0.0009, 0.126, 0.813], ["O", 0.8818, 0.1942, 0.8525], ["O", 0.6687, 0.2747, 0.8705], ["O", 0.1414, 0.9793, 0.8112], ["O", 0.8201, 0.6049, 0.8586], ["Al", 0.8291, 0.0005, 0.6714], ["Al", 0.3298, 0.5232, 0.9453], ["Al", 0.2391, 0.7398, 0.79], ["O", 0.6595, 0.0444, 0.8042], ["O", 0.8218, 0.6639, 0.9601], ["O", 0.9465, 0.3412, 0.8036], ["O", 0.6595, 0.4962, 0.9109], ["O", 0.1903, 0.423, 0.8314], ["O", 0.2347, 0.854, 0.7351], ["O", 0.6758, 0.6011, 0.7081], ["Al", 0.8516, 0.1518, 0.8038], ["O", 0.3475, 0.681, 0.9591], ["O", 0.7101, 0.3225, 0.6542], ["Al", 0.1892, 0.0129, 0.9445], ["Al", 0.2804, 0.1926, 0.8875], ["Al", 0.9911, 0.6355, 0.8428], ["O", 0.6271, 0.4573, 0.8143], ["O", 0.1721, 0.0324, 0.9061], ["O", 0.4834, 0.0303, 0.6535]]}, "structure_after_r2scan": {"lattice_angstrom": [[9.567, 5.524, 0.0], [-9.567, 5.524, 0.0], [0.0, 0.0, 45.556]], "sites_fractional": [["Ga", 0.0003, 0.5003, 0.6154], ["Ga", 0.171, 0.8329, 0.6171], ["Ga", 0.0031, 0.0048, 0.6181], ["Ga", 0.17, 0.3322, 0.616], ["Ga", 0.3323, 0.6596, 0.6137], ["Ga", 0.3325, 0.1625, 0.6164], ["Ga", 0.502, 0.4974, 0.6122], ["Ga", 0.6718, 0.8309, 0.6158], ["Ga", 0.4985, 0.0015, 0.6155], ["Ga", 0.6705, 0.3285, 0.6169], ["Ga", 0.8301, 0.6605, 0.6178], ["Ga", 0.827, 0.1615, 0.6157], ["N", 0.1671, 0.6664, 0.6013], ["N", 0.3309, 0.9967, 0.601], ["N", 0.1674, 0.1651, 0.6018], ["N", 0.3337, 0.4958, 0.5997], ["N", 0.5023, 0.832, 0.6037], ["N", 0.5024, 0.3281, 0.6027], ["N", 0.6707, 0.6665, 0.6008], ["N", 0.8355, 0.9987, 0.6018], ["N", 0.6653, 0.1637, 0.6006], ["N", 0.8338, 0.4986, 0.6017], ["N", 0.0003, 0.8325, 0.6055], ["N", 0.9991, 0.3307, 0.6038], ["Ga", 0.1663, 0.6672, 0.5587], ["Ga", 0.3327, 0.9995, 0.5588], ["Ga", 0.1666, 0.1662, 0.5592], ["Ga", 0.3328, 0.499, 0.5578], ["Ga", 0.5009, 0.8338, 0.5594], ["Ga", 0.5004, 0.3314, 0.5592], ["Ga", 0.6682, 0.6674, 0.5585], ["Ga", 0.8342, 0.0, 0.5591], ["Ga", 0.6666, 0.1667, 0.5585], ["Ga", 0.8329, 0.4999, 0.5591], ["Ga", 0.9999, 0.8334, 0.5604], ["Ga", 0.9999, 0.3329, 0.5596], ["N", 0.0, 0.5, 0.5448], ["N", 0.1667, 0.8333, 0.5448], ["N", 0.0, 0.0, 0.5448], ["N", 0.1667, 0.3333, 0.5448], ["N", 0.3333, 0.6667, 0.5448], ["N", 0.3333, 0.1667, 0.5448], ["N", 0.5, 0.5, 0.5448], ["N", 0.6667, 0.8333, 0.5448], ["N", 0.5, 0.0, 0.5448], ["N", 0.6667, 0.3333, 0.5448], ["N", 0.8333, 0.6667, 0.5448], ["N", 0.8333, 0.1667, 0.5448], ["Ga", 0.0, 0.5, 0.5019], ["Ga", 0.1667, 0.8333, 0.5019], ["Ga", 0.0, 0.0, 0.5019], ["Ga", 0.1667, 0.3333, 0.5019], ["Ga", 0.3333, 0.6667, 0.5019], ["Ga", 0.3333, 0.1667, 0.5019], ["Ga", 0.5, 0.5, 0.5019], ["Ga", 0.6667, 0.8333, 0.5019], ["Ga", 0.5, 0.0, 0.5019], ["Ga", 0.6667, 0.3333, 0.5019], ["Ga", 0.8333, 0.6667, 0.5019], ["Ga", 0.8333, 0.1667, 0.5019], ["N", 0.1667, 0.6667, 0.4878], ["N", 0.3333, 1.0, 0.4878], ["N", 0.1667, 0.1667, 0.4878], ["N", 0.3333, 0.5, 0.4878], ["N", 0.5, 0.8333, 0.4878], ["N", 0.5, 0.3333, 0.4878], ["N", 0.6667, 0.6667, 0.4878], ["N", 0.8333, 1.0, 0.4878], ["N", 0.6667, 0.1667, 0.4878], ["N", 0.8333, 0.5, 0.4878], ["N", 0.0, 0.8333, 0.4878], ["N", 1.0, 0.3333, 0.4878], ["Ga", 0.1667, 0.6667, 0.4449], ["Ga", 0.3333, 1.0, 0.4449], ["Ga", 0.1667, 0.1667, 0.4449], ["Ga", 0.3333, 0.5, 0.4449], ["Ga", 0.5, 0.8333, 0.4449], ["Ga", 0.5, 0.3333, 0.4449], ["Ga", 0.6667, 0.6667, 0.4449], ["Ga", 0.8333, 1.0, 0.4449], ["Ga", 0.6667, 0.1667, 0.4449], ["Ga", 0.8333, 0.5, 0.4449], ["Ga", 0.0, 0.8333, 0.4449], ["Ga", 1.0, 0.3333, 0.4449], ["N", 0.0, 0.5, 0.4308], ["N", 0.1667, 0.8333, 0.4308], ["N", 0.0, 0.0, 0.4308], ["N", 0.1667, 0.3333, 0.4308], ["N", 0.3333, 0.6667, 0.4308], ["N", 0.3333, 0.1667, 0.4308], ["N", 0.5, 0.5, 0.4308], ["N", 0.6667, 0.8333, 0.4308], ["N", 0.5, 0.0, 0.4308], ["N", 0.6667, 0.3333, 0.4308], ["N", 0.8333, 0.6667, 0.4308], ["N", 0.8333, 0.1667, 0.4308], ["Ga", 0.0, 0.5, 0.3878], ["Ga", 0.1667, 0.8333, 0.3878], ["Ga", 0.0, 0.0, 0.3878], ["Ga", 0.1667, 0.3333, 0.3878], ["Ga", 0.3333, 0.6667, 0.3878], ["Ga", 0.3333, 0.1667, 0.3878], ["Ga", 0.5, 0.5, 0.3878], ["Ga", 0.6667, 0.8333, 0.3878], ["Ga", 0.5, 0.0, 0.3878], ["Ga", 0.6667, 0.3333, 0.3878], ["Ga", 0.8333, 0.6667, 0.3878], ["Ga", 0.8333, 0.1667, 0.3878], ["N", 0.1667, 0.6667, 0.3738], ["N", 0.3333, 1.0, 0.3738], ["N", 0.1667, 0.1667, 0.3738], ["N", 0.3333, 0.5, 0.3738], ["N", 0.5, 0.8333, 0.3738], ["N", 0.5, 0.3333, 0.3738], ["N", 0.6667, 0.6667, 0.3738], ["N", 0.8333, 1.0, 0.3738], ["N", 0.6667, 0.1667, 0.3738], ["N", 0.8333, 0.5, 0.3738], ["N", 0.0, 0.8333, 0.3738], ["N", 1.0, 0.3333, 0.3738], ["H", 0.3333, 1.0, 0.3514], ["H", 0.1667, 0.1667, 0.3514], ["H", 0.3333, 0.5, 0.3514], ["H", 0.5, 0.8333, 0.3514], ["H", 0.6667, 0.6667, 0.3514], ["H", 0.6667, 0.1667, 0.3514], ["H", 0.8333, 0.5, 0.3514], ["H", 0.0, 0.8333, 0.3514], ["H", 1.0, 0.3333, 0.3514], ["Ga", 0.9896, 0.498, 0.9995], ["Ga", 0.1699, 0.8385, 0.9983], ["Ga", 0.0006, 0.0009, 0.9999], ["Ga", 0.1641, 0.3393, 0.999], ["Ga", 0.334, 0.6739, 0.0002], ["Ga", 0.3345, 0.1703, 0.0008], ["Ga", 0.4961, 0.5025, 0.0009], ["Ga", 0.672, 0.8374, 0.9969], ["Ga", 0.5099, 0.0041, 0.9993], ["Ga", 0.6616, 0.3363, 0.0001], ["Ga", 0.8325, 0.6663, 0.0002], ["Ga", 0.8334, 0.1649, 0.0025], ["N", 0.1615, 0.6675, 0.0122], ["N", 0.3392, 0.0035, 0.0134], ["N", 0.166, 0.172, 0.013], ["N", 0.3293, 0.504, 0.0142], ["N", 0.505, 0.8355, 0.0138], ["N", 0.4965, 0.3362, 0.015], ["N", 0.6646, 0.6691, 0.0132], ["N", 0.8351, 0.9984, 0.0149], ["N", 0.6688, 0.1727, 0.0141], ["N", 0.8282, 0.4987, 0.0153], ["N", 0.0032, 0.8352, 0.0138], ["N", 0.9994, 0.3366, 0.0142], ["Ga", 0.1655, 0.6668, 0.0561], ["Ga", 0.3344, 0.0002, 0.0564], ["Ga", 0.1662, 0.1676, 0.0564], ["Ga", 0.3325, 0.5004, 0.0569], ["Ga", 0.5016, 0.8336, 0.0565], ["Ga", 0.4998, 0.3338, 0.0573], ["Ga", 0.6665, 0.6677, 0.0563], ["Ga", 0.8332, 0.9986, 0.0571], ["Ga", 0.6664, 0.1677, 0.0569], ["Ga", 0.8326, 0.4997, 0.0572], ["Ga", 0.0007, 0.8333, 0.0565], ["Ga", 0.0005, 0.3343, 0.0569], ["N", 0.0, 0.5, 0.0711], ["N", 0.1667, 0.8333, 0.0711], ["N", 0.0, 0.0, 0.0711], ["N", 0.1667, 0.3333, 0.0711], ["N", 0.3333, 0.6667, 0.0711], ["N", 0.3333, 0.1667, 0.0711], ["N", 0.5, 0.5, 0.0711], ["N", 0.6667, 0.8333, 0.0711], ["N", 0.5, 0.0, 0.0711], ["N", 0.6667, 0.3333, 0.0711], ["N", 0.8333, 0.6667, 0.0711], ["N", 0.8333, 0.1667, 0.0711], ["Ga", 0.0, 0.5, 0.114], ["Ga", 0.1667, 0.8333, 0.114], ["Ga", 0.0, 0.0, 0.114], ["Ga", 0.1667, 0.3333, 0.114], ["Ga", 0.3333, 0.6667, 0.114], ["Ga", 0.3333, 0.1667, 0.114], ["Ga", 0.5, 0.5, 0.114], ["Ga", 0.6667, 0.8333, 0.114], ["Ga", 0.5, 0.0, 0.114], ["Ga", 0.6667, 0.3333, 0.114], ["Ga", 0.8333, 0.6667, 0.114], ["Ga", 0.8333, 0.1667, 0.114], ["N", 0.1667, 0.6667, 0.1281], ["N", 0.3333, 1.0, 0.1281], ["N", 0.1667, 0.1667, 0.1281], ["N", 0.3333, 0.5, 0.1281], ["N", 0.5, 0.8333, 0.1281], ["N", 0.5, 0.3333, 0.1281], ["N", 0.6667, 0.6667, 0.1281], ["N", 0.8333, 1.0, 0.1281], ["N", 0.6667, 0.1667, 0.1281], ["N", 0.8333, 0.5, 0.1281], ["N", 0.0, 0.8333, 0.1281], ["N", 1.0, 0.3333, 0.1281], ["Ga", 0.1667, 0.6667, 0.171], ["Ga", 0.3333, 1.0, 0.171], ["Ga", 0.1667, 0.1667, 0.171], ["Ga", 0.3333, 0.5, 0.171], ["Ga", 0.5, 0.8333, 0.171], ["Ga", 0.5, 0.3333, 0.171], ["Ga", 0.6667, 0.6667, 0.171], ["Ga", 0.8333, 1.0, 0.171], ["Ga", 0.6667, 0.1667, 0.171], ["Ga", 0.8333, 0.5, 0.171], ["Ga", 0.0, 0.8333, 0.171], ["Ga", 1.0, 0.3333, 0.171], ["N", 0.0, 0.5, 0.1851], ["N", 0.1667, 0.8333, 0.1851], ["N", 0.0, 0.0, 0.1851], ["N", 0.1667, 0.3333, 0.1851], ["N", 0.3333, 0.6667, 0.1851], ["N", 0.3333, 0.1667, 0.1851], ["N", 0.5, 0.5, 0.1851], ["N", 0.6667, 0.8333, 0.1851], ["N", 0.5, 0.0, 0.1851], ["N", 0.6667, 0.3333, 0.1851], ["N", 0.8333, 0.6667, 0.1851], ["N", 0.8333, 0.1667, 0.1851], ["Ga", 0.0, 0.5, 0.228], ["Ga", 0.1667, 0.8333, 0.228], ["Ga", 0.0, 0.0, 0.228], ["Ga", 0.1667, 0.3333, 0.228], ["Ga", 0.3333, 0.6667, 0.228], ["Ga", 0.3333, 0.1667, 0.228], ["Ga", 0.5, 0.5, 0.228], ["Ga", 0.6667, 0.8333, 0.228], ["Ga", 0.5, 0.0, 0.228], ["Ga", 0.6667, 0.3333, 0.228], ["Ga", 0.8333, 0.6667, 0.228], ["Ga", 0.8333, 0.1667, 0.228], ["N", 0.1667, 0.6667, 0.2421], ["N", 0.3333, 1.0, 0.2421], ["N", 0.1667, 0.1667, 0.2421], ["N", 0.3333, 0.5, 0.2421], ["N", 0.5, 0.8333, 0.2421], ["N", 0.5, 0.3333, 0.2421], ["N", 0.6667, 0.6667, 0.2421], ["N", 0.8333, 1.0, 0.2421], ["N", 0.6667, 0.1667, 0.2421], ["N", 0.8333, 0.5, 0.2421], ["N", 0.0, 0.8333, 0.2421], ["N", 1.0, 0.3333, 0.2421], ["H", 0.3333, 1.0, 0.2645], ["H", 0.1667, 0.1667, 0.2645], ["H", 0.3333, 0.5, 0.2645], ["H", 0.5, 0.8333, 0.2645], ["H", 0.6667, 0.6667, 0.2645], ["H", 0.6667, 0.1667, 0.2645], ["H", 0.8333, 0.5, 0.2645], ["H", 0.0, 0.8333, 0.2645], ["H", 1.0, 0.3333, 0.2645], ["Hf", 0.3836, 0.8831, 0.9328], ["Al", 0.3842, 0.9649, 0.7481], ["O", 0.0628, 0.5784, 0.7646], ["Hf", 0.1836, 0.1851, 0.6862], ["O", 0.2799, 0.0657, 0.7575], ["O", 0.7159, 0.8258, 0.6568], ["Al", 0.6251, 0.2708, 0.7456], ["Al", 0.4878, 0.0189, 0.8168], ["O", 0.9473, 0.9439, 0.7519], ["O", 0.4432, 0.4716, 0.9612], ["O", 0.5738, 0.6768, 0.8748], ["O", 0.5636, 0.0965, 0.7567], ["O", 0.2133, 0.6508, 0.7077], ["O", 0.8957, 0.5336, 0.7097], ["Al", 0.4745, 0.1112, 0.8773], ["O", 0.85, 0.1473, 0.9631], ["Al", 0.3161, 0.997, 0.6773], ["Al", 0.9994, 0.3574, 0.8435], ["O", 0.5528, 0.8806, 0.9113], ["O", 0.9913, 0.3064, 0.8941], ["O", 0.1452, 0.681, 0.8246], ["Al", 0.7174, 0.4947, 0.7845], ["Al", 0.3964, 0.6932, 0.7213], ["O", 0.6536, 0.824, 0.7709], ["O", 0.3756, 0.5654, 0.9093], ["O", 0.0507, 0.1742, 0.7154], ["O", 0.3131, 0.6532, 0.7884], ["O", 0.3591, 0.3212, 0.9109], ["O", 0.8951, 0.783, 0.9127], ["O", 0.1347, 0.2047, 0.8663], ["O", 0.7685, 0.0162, 0.707], ["O", 0.2173, 0.8837, 0.9578], ["O", 0.4655, 0.8404, 0.7452], ["O", 0.2076, 0.34, 0.6556], ["Al", 0.8674, 0.8864, 0.9364], ["O", 0.4168, 0.056, 0.9127], ["Al", 0.9812, 0.9504, 0.8247], ["O", 0.2847, 0.6061, 0.6525], ["O", 0.8794, 0.5609, 0.8069], ["O", 0.8211, 0.1001, 0.7657], ["Al", 0.9278, 0.4559, 0.7862], ["O", 0.5513, 0.3808, 0.7491], ["Al", 0.7891, 0.4979, 0.9427], ["O", 0.004, 0.5381, 0.6562], ["Al", 0.2532, 0.7843, 0.8596], ["O", 0.7206, 0.8679, 0.9571], ["O", 0.7675, 0.3806, 0.7677], ["Hf", 0.9509, 0.3094, 0.9377], ["Al", 0.0757, 0.6593, 0.7301], ["O", 0.4187, 0.9637, 0.8527], ["O", 0.3543, 0.3796, 0.7009], ["O", 0.6309, 0.3564, 0.9604], ["O", 0.4735, 0.661, 0.691], ["O", 0.2079, 0.8257, 0.6583], ["Al", 0.4459, 0.7297, 0.8887], ["O", 0.0808, 0.7757, 0.8659], ["O", 0.5252, 0.4392, 0.8617], ["Al", 0.4791, 0.682, 0.7772], ["Al", 0.3529, 0.499, 0.6713], ["Al", 0.4829, 0.5004, 0.8951], ["O", 0.3588, 0.6986, 0.8533], ["O", 0.3566, 0.914, 0.7914], ["Al", 0.1762, 0.6571, 0.6697], ["O", 0.1534, 0.3792, 0.9574], ["O", 0.3711, 0.1768, 0.8621], ["Al", 0.9465, 0.1123, 0.8796], ["Al", 0.4659, 0.3052, 0.8317], ["O", 0.4327, 0.5783, 0.7451], ["Al", 0.2899, 0.0902, 0.796], ["Al", 0.8069, 0.8129, 0.7737], ["Al", 0.8202, 0.6315, 0.725], ["O", 0.926, 0.4542, 0.96], ["O", 0.3035, 0.2551, 0.8112], ["Al", 0.1191, 0.9396, 0.7384], ["O", 0.6821, 0.2708, 0.7102], ["Al", 0.4911, 0.4711, 0.7274], ["O", 0.7769, 0.1085, 0.6546], ["Al", 0.8149, 0.3015, 0.8861], ["Al", 0.695, 0.4519, 0.8832], ["Al", 0.0142, 0.8665, 0.8863], ["Al", 0.3157, 0.5882, 0.8238], ["Al", 0.159, 0.2441, 0.8279], ["O", 0.2921, 0.7635, 0.8977], ["O", 0.9976, 0.0455, 0.6585], ["O", 0.993, 0.7691, 0.7242], ["O", 0.5038, 0.5249, 0.6515], ["Al", 0.835, 0.4869, 0.6729], ["O", 0.9313, 0.4523, 0.858], ["O", 0.8655, 0.0228, 0.9132], ["O", 0.0248, 0.9866, 0.9595], ["O", 0.1908, 0.0158, 0.7027], ["Al", 0.6417, 0.6534, 0.6731], ["O", 0.3318, 0.1768, 0.9595], ["Al", 0.9037, 0.0695, 0.736], ["O", 0.7522, 0.1813, 0.9166], ["O", 0.429, 0.005, 0.7068], ["Hf", 0.6518, 0.6362, 0.8392], ["O", 0.5518, 0.9934, 0.9604], ["O", 0.8235, 0.4472, 0.9079], ["O", 0.7707, 0.6454, 0.7616], ["O", 0.9486, 0.9508, 0.8624], ["O", 0.8203, 0.804, 0.8123], ["O", 0.3021, 0.1297, 0.656], ["O", 0.4706, 0.1674, 0.8106], ["O", 0.7869, 0.614, 0.6579], ["Al", 0.4737, 0.342, 0.9423], ["Hf", 0.6349, 0.1161, 0.6857], ["Al", 0.633, 0.9816, 0.7665], ["O", 0.4885, 0.6179, 0.8128], ["Al", 0.7028, 0.0114, 0.9344], ["O", 0.9957, 0.1127, 0.8116], ["O", 0.8683, 0.1723, 0.8505], ["O", 0.644, 0.2685, 0.8714], ["O", 0.1316, 0.9628, 0.811], ["O", 0.7973, 0.5987, 0.8591], ["Al", 0.8284, 0.9981, 0.6719], ["Al", 0.3228, 0.5215, 0.9458], ["Al", 0.2088, 0.7353, 0.7869], ["O", 0.6483, 0.0281, 0.8066], ["O", 0.8293, 0.6502, 0.9614], ["O", 0.934, 0.325, 0.8056], ["O", 0.6138, 0.4796, 0.9152], ["O", 0.1765, 0.4139, 0.8318], ["O", 0.2039, 0.8189, 0.7488], ["O", 0.6604, 0.5924, 0.708], ["Al", 0.8423, 0.1377, 0.8072], ["O", 0.3385, 0.6791, 0.9595], ["O", 0.7156, 0.3245, 0.6561], ["Al", 0.189, 0.0197, 0.944], ["Al", 0.2569, 0.1835, 0.8873], ["Al", 0.9621, 0.6172, 0.843], ["O", 0.5995, 0.4587, 0.812], ["O", 0.1543, 0.0222, 0.9058], ["O", 0.4834, 0.0333, 0.6545]]}, "definitions": "The barrier for holes is the channel's valence edge less the insulator's, and that for electrons is the insulator's conduction edge less the channel's. By our own rule, the glass's valence edge passes over one filled level for every 20 anions, which in oxides usually puts it 0.2 to 0.7 eV under the highest, and with nitrogen can put it further. Its conduction edge passes over up to as many empty levels that are spread over fewer than ten atoms.", "run_times": ["r²SCAN and HSE06 on the channel's crystal (4 atoms): 11 s on 16 vCPUs (Intel Xeon).", "melt, quench and vibrations of the glass with PET-MAD, 6 runs (120 atoms): 1,011 to 3,952 s each on 4 vCPUs (AMD EPYC, Intel Xeon).", "r²SCAN relaxation of the glass in the DFT code, 6 runs (120 atoms): 106 to 282 s each on 16 vCPUs (AMD EPYC, Intel Xeon).", "levels of the glass in the DFT code, once with HSE06 and twice with dielectric-dependent PBE0, 6 runs (120 atoms): 231 to 403 s each on 16 vCPUs (AMD EPYC, Intel Xeon).", "melt and quench of the insulator on the channel with PET-MAD, 10 runs (302 atoms): 782 to 4,257 s each on 16 vCPUs (AMD EPYC, Intel Xeon).", "r²SCAN relaxation of the stack in the DFT code, 10 runs (392 atoms): 305 to 552 s each on 16 vCPUs (AMD EPYC, Intel Xeon)."]}